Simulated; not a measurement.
{"formula": "BaSnH2Cl8", "space_group": "P-1", "property": "band gap", "method": {"name": "HSE06, without phonons or spin–orbit coupling, but for the values that name the coupling", "program": "dft", "known_error": "In our tests on 31 oxides and halides of Zn, Cd, Ga, In, Ge, Sn or Sb, HSE06's gap was nearly always narrower than the measured one, by 0.55 eV on average."}, "notes": ["The change that spin–orbit coupling makes to the gap is from HSE06 made self-consistent with it.", "Coordinates of k are in the reciprocal axes of the conventional cell."], "values": {"band_gap_eV": 3.97, "gap_type": "indirect", "valence_top_at": "zone-boundary point k = (0.5, 0, 0.5)", "conduction_bottom_at": "Γ", "least_direct_gap_eV": 4.09, "least_direct_gap_at": "Γ", "band_gap_with_spin_orbit_eV": 3.97, "least_direct_gap_with_spin_orbit_eV": 4.09}, "structure": {"cell": {"a": 6.083, "b": 6.598, "c": 8.601, "alpha": 82.53, "beta": 66.31, "gamma": 77.48}, "sites": [["Ba", "1a", 0, 0, 0], ["Sn", "1b", 0, 0, 0.5], ["H", "2i", 0.2817, 0.588, 0.7296], ["Cl", "2i", 0.2268, 0.1398, 0.6267], ["Cl", "2i", 0.224, 0.6531, 0.5142], ["Cl", "2i", 0.304, 0.0602, 0.2063], ["Cl", "2i", 0.3036, 0.5434, 0.8797]], "relaxed_in": "r²SCAN+rVV10", "starting_structure": "a calculated one from the Alexandria database"}, "ground_state": {"method": "r²SCAN+rVV10", "program": "dft", "energy_above_hull_meV_per_atom": 53, "band_gap_eV": 3.11, "band_gap_with_spin_orbit_eV": 3.11, "magnetic_order": "none"}, "run_times": {"this_property": ["HSE06 single point with band energies, 2 runs (12 atoms): 5 s (12 k-points, bands at 1 k-point) and 20 s (18 k-points, bands at 6 k-points) on 16 vCPUs.", "HSE06+SOC single point with band energies (12 atoms, 12 k-points, bands at 1 k-point): 79 s on 16 vCPUs (Intel Xeon).", "Together these used 28 vCPU-minutes."]}}